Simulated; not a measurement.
{"formula": "BaAu4Bi4", "space_group": "P4_2/nmc", "property": "Mössbauer parameters", "of": {"nucleus": "197Au"}, "method": {"name": "r²SCAN+rVV10", "program": "dft", "known_error": "Those of linear gold(I) were 11 to 38% too small, and those of square-planar gold(III) up to 1.9 mm/s off, most of all where the measured one is near zero."}, "notes": ["Spin–orbit coupling is left out, which can move the gradients at and beside Au and Bi. In our tests it moved some heavy elements' by next to nothing, and Bi's in Bi₂Se₃ by over half.", "The line was fitted to shifts from −1.47 to +2.45 mm/s, so one outside that range may be further off."], "values": {"sites": {"Au": {"isomer_shift_mm_per_s": null, "quadrupole_splitting_mm_per_s": -1.25, "Vzz_1e21_V_per_m2": -11.7, "asymmetry": 0.27, "Vzz_axis": "towards a neighbouring Au"}}}, "structure": {"origin_choice": 2, "cell": {"a": 7.224, "c": 9.604}, "sites": [["Ba", "2a", 0.75, 0.25, 0.75], ["Au", "8g", 0.25, 0.0589, 0.5973], ["Bi", "8g", 0.25, 0.0047, 0.894]], "relaxed_in": "r²SCAN+rVV10", "starting_structure": "a calculated one from the Alexandria database"}, "ground_state": {"method": "r²SCAN+rVV10", "program": "dft", "energy_above_hull_meV_per_atom": 61, "magnetic_order": "none"}, "notes_on_the_results": {"notes": ["The parameters are for atoms at rest. Velocities are for the γ ray of 77.3 keV. The splitting has the sign of eQVzz, for the ground level's tabulated quadrupole moment Q of +547 mb (Stone, IAEA, INDC(NDS)-0833, 2021).", "At Au the isomer shift comes out as +2.51 mm/s.", "By Löwdin's projections in the DFT code, Au's d orbitals hold 9.68 electrons, and dxy + dx²−y² − (dxz + dyz)/2 − dz² is +0.04, with z along the axis of Vzz. These counts move charge from anions to cations, so they compare only between sites with like neighbours, and to about 0.03 electron. A positive imbalance makes Vzz more positive, but uneven p orbitals, which aren't counted, often outweigh it.", "The isomer shift is against a source in Pt, from the density at the nucleus by a straight line that is fitted to the measured shifts of 12 sites. It misses those by nearly a fifth of their range, so the shift isn't given as a value."]}, "run_times": {"this_property": ["r²SCAN+rVV10 single point with electric field gradients (18 atoms, 392 k-points): 68 s on 4 vCPUs (Intel Xeon).", "r²SCAN+rVV10 single point with electric field gradients on a coarser k-mesh as a check (18 atoms, 245 k-points): 35 s on 4 vCPUs (Intel Xeon).", "r²SCAN+rVV10 single point (18 atoms, 245 k-points): 33 s on 16 vCPUs (Intel Xeon).", "Together these used 16 vCPU-minutes."]}}